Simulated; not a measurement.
{"formula": "Zr2IrSi", "space_group": "P2_1/m", "property": "Bader charges", "method": {"name": "r²SCAN, with Bader's analysis of the density", "program": "our DFT code", "known_error": "In our tests on over 100 crystals, our DFT code's and VASP's mean charges of an element differed by 0.01 e in the median, and by about 0.3 e at most, in perchlorates, where our DFT code's match a calculation with all the electrons."}, "notes": ["A Bader charge is not an oxidation state: in a salt it's usually smaller, and in an alloy it also counts how the atoms share the space.", "Our own script averages the atoms' charges, and gives any maximum of the density on a bond between two like atoms of a non-metal or metalloid to those atoms.", "Electrons between the atoms, as in an electride, count as an atom's unless the density has a maximum there.", "The values leave out spin–orbit coupling."], "values": {"mean_charges_e": {"Zr": 1.63, "Ir": -2.27, "Si": -0.98}, "mean_basin_volumes_Å3": {"Zr": 14.3, "Ir": 26.0, "Si": 20.4}}, "structure": {"cell": {"a": 5.417, "b": 3.917, "c": 7.547, "beta": 110.63}, "sites": [["Zr", "2e", 0.1991, 0.25, 0.4166], ["Zr", "2e", 0.7298, 0.25, 0.935], ["Ir", "2e", 0.1366, 0.25, 0.7881], ["Si", "2e", 0.6265, 0.25, 0.2901]], "relaxed_in": "r²SCAN", "starting_structure": "a calculated one from the Alexandria database"}, "ground_state": {"method": "r²SCAN", "program": "our DFT code", "energy_above_hull_meV_per_atom": 67, "magnetic_order": "none"}, "run_times": {"this_property": ["Our DFT code, r²SCAN single point with Bader charges (8 atoms, 630 k-points): 13 s on 16 vCPUs (Intel Xeon)."]}}